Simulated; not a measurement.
{"formula": "Mg4NiSb", "space_group": "Immm", "property": "Bader charges", "method": {"name": "r²SCAN, with Bader's analysis of the density", "program": "our DFT code", "known_error": "In our tests on over 100 crystals, our DFT code's and VASP's mean charges of an element differed by 0.01 e in the median, and by about 0.3 e at most, in perchlorates, where our DFT code's match a calculation with all the electrons."}, "notes": ["Sites are numbered by element in the order of the structure's list, and are given only where an element's atoms differ by 0.05 e or more.", "A Bader charge is not an oxidation state: in a salt it's usually smaller, and in an alloy it also counts how the atoms share the space.", "Our own script averages the atoms' charges, and gives any maximum of the density on a bond between two like atoms of a non-metal or metalloid to those atoms.", "Electrons between the atoms, as in an electride, count as an atom's unless the density has a maximum there.", "The values leave out spin–orbit coupling."], "values": {"mean_charges_e": {"Mg": 1.43, "Ni": -3.08, "Sb": -2.63}, "charges_of_unlike_sites_e": {"Mg1": 1.48, "Mg2": 1.39, "Mg3": 1.43}, "mean_basin_volumes_Å3": {"Mg": 8.4, "Ni": 36.2, "Sb": 54.8}}, "structure": {"cell": {"a": 5.231, "b": 7.006, "c": 13.614}, "sites": [["Mg", "4g", 0, 0.2856, 0], ["Mg", "4i", 0, 0, 0.1637], ["Mg", "8l", 0, 0.2619, 0.3745], ["Ni", "4e", 0.2825, 0, 0], ["Sb", "4j", 0.5, 0, 0.3155]], "relaxed_in": "r²SCAN", "starting_structure": "a calculated one from the Alexandria database"}, "ground_state": {"method": "r²SCAN", "program": "our DFT code", "energy_above_hull_meV_per_atom": 90, "magnetic_order": "none"}, "run_times": {"this_property": ["Our DFT code, r²SCAN single point with Bader charges (12 atoms, 360 k-points): 16 s on 16 vCPUs (AMD EPYC)."]}}